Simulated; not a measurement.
{"formula": "SrMn2AsP", "space_group": "I4mm", "property": "refractive index and optical absorption", "method": {"name": "r²SCAN by independent particles, moved to HSE06's gap, without excitons, local fields, phonons or spin–orbit coupling", "program": "dft", "known_error": "We have no test on magnets, and in our tests on 54 other crystals with direct gaps over 1.2 eV, it missed the refractive index measured below the gap by 3% on average."}, "notes": ["In a magnet one shift for all transitions is crude, and those within an ion's own shell, which colour many such crystals, are missing.", "HSE06 can hold up moments and open a false gap in a compound that is really a metal, as many with one d electron or a mixed valence are.", "The onsets share the error of HSE06's gap. In our tests on 44 magnetic insulators of 3d metals, HSE06 missed the measured gap, mostly an edge of absorption, by 0.7 eV on average, and was usually too wide.", "Coordinates of k are in the reciprocal axes of the conventional cell.", "The remaining notes are on the crystal's structure and ground state.", "r²SCAN can choose the wrong magnetic order, or give one to a crystal that really has none."], "caution": "Some of these results are doubtful; see the notes after them.", "values": {"refractive_index_at_long_wavelengths": 3.4, "electronic_permittivity": 11.5, "refractive_index_at_589_nm": 3.71, "refractive_index_at_589_nm_by_polarisation": {"across c": 3.65, "along c": 3.85}, "birefringence_at_long_wavelengths": 0.019, "birefringence_at_589_nm": 0.198, "abbe_number": null, "onset_of_direct_absorption_at_1_per_μm_eV": 1.27, "onset_above_band_gap_eV": 0.22, "onset_of_direct_absorption_at_10_per_μm_eV": 1.65, "direct_absorption_at_589_nm_per_μm": 19, "efficiency_of_an_ideal_solar_cell_0.5_μm_thick_by_direct_absorption_percent": 25.5}, "structure": {"cell": {"a": 4.025, "c": 12.824}, "sites": [["Sr", "2a", 0, 0, 0], ["Mn", "4b", 0, 0.5, 0.2427], ["As", "2a", 0, 0, 0.3618], ["P", "2a", 0, 0, 0.6361]], "relaxed_in": "r²SCAN", "starting_structure": "a calculated one from the Open Quantum Materials Database"}, "ground_state": {"method": "r²SCAN", "program": "dft", "energy_above_hull_meV_per_atom": 6, "magnetic_order": "antiferromagnetic"}, "notes_on_the_results": {"notes": ["Every transition is moved up by 0.47 eV, which makes the least direct gap 1.26 eV, as in HSE06. The band gap in HSE06 is 1.06 eV, and without phonons nothing is absorbed between the two.", "The transition across r²SCAN's least direct gap, at a point near k = (0, 0, 0.76), is weak: its Kane energy 2|p|²/m is 0.88 eV, as a mean over polarisations (1.3 across c and 0.00 along c). The first transition at that point whose mean Kane energy is 1 eV or more lies 2.09 eV higher.", "Some polarisation reaches 1 per μm at 1.26 eV, and at 1.43 eV all of them do, a spread of 0.17 eV. By axis, it is first reached at 1.26 eV across c and 1.43 eV along c.", "Up to 8 eV, the mean ε₂, smoothed by 0.1 eV, has peaks of 13 at 2.8 eV and 8.9 at 5.9 eV.", "Light of 589 nm lies above the direct gap, so the index there is the real part of a complex one, which we haven't tested and which can change fast with the wavelength. The mean index rises by 0.2218 from 656 to 486 nm, for an Abbe number of 12.3, which doesn't count, since the crystal absorbs at or near those wavelengths.", "Sunlight (AM1.5G) offers 45.3 mA/cm² above the band gap of 1.06 eV, of which a film 500 nm thick on a mirror, with no reflection at its front, absorbs 36.4 by direct transitions. With only the radiative loss of a perfect absorber with that gap, a film's efficiency would be 25.5%.", "The remaining notes are on the crystal's structure and ground state.", "Without a U, the gap in r²SCAN of a compound with moments on an open d shell can be several times too narrow."]}, "run_times": {"this_property": ["HSE06 single point with band energies, 2 runs (5 atoms, 75 k-points, spin-polarised): 22 s (bands at 1 k-point) and 28 s (bands at 8 k-points) on 16 vCPUs (AMD EPYC).", "r²SCAN single point with independent-particle optics, 2 runs (5 atoms, 400 k-points, spin-polarised): 61 s (1 k-point for the optics, 23 empty bands) and 13 min (36 empty bands, k·p interpolation between the k-points) on 4 vCPUs (AMD EPYC).", "Together these used 71 vCPU-minutes."]}}